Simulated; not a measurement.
{"formula": "BiTa2O6F", "space_group": "Imma", "property": "electric field gradients and quadrupole couplings", "method": {"name": "r²SCAN", "program": "dft", "known_error": "In our tests on 74 crystals, 83 quadrupole couplings of various elements lay typically 10% from the measured ones, and within 25% four times in five, though small ones can be far off."}, "notes": ["The gradients are for atoms at rest. Vzz is the tensor's principal value of largest size. A coupling is the size of eQVzz/h, for the isotope's tabulated quadrupole moment Q (Stone, IAEA, INDC(NDS)-0833, 2021, and for Bi arXiv:2503.19488). A site's number counts its element's sites in the structure's order. The gradients are calculated with harder PAW data than usual, which can change the gradients at elements other than Bi by about a tenth.", "Spin–orbit coupling is left out, which can move the gradients at and beside Bi and Ta. In our tests it moved some heavy elements' by next to nothing, and Bi's in Bi₂Se₃ by over half.", "The remaining notes are on the crystal's structure and ground state.", "With spin–orbit coupling a gap in r²SCAN is usually too narrow, so it needn't be nearer the real one than the gap without."], "caution": "Some of these results are doubtful; see the notes after them.", "values": {"sites": {"Bi": {"Vzz_1e21_V_per_m2": 17.3, "asymmetry": 0.85, "Vzz_axis": "at 87° to its shortest bond (to F)", "isotope": "209Bi", "quadrupole_coupling_size_MHz": 177, "highest_NQR_line_MHz": 27.7}, "Ta1": {"Vzz_1e21_V_per_m2": -24.2, "asymmetry": 0.89, "isotope": "181Ta", "quadrupole_coupling_size_MHz": 1855, "highest_NQR_line_MHz": 364}, "Ta2": {"Vzz_1e21_V_per_m2": 20.2, "asymmetry": 0.52, "isotope": "181Ta", "quadrupole_coupling_size_MHz": 1546, "highest_NQR_line_MHz": 322}, "O1": {"Vzz_1e21_V_per_m2": 1.25, "asymmetry": 0.56, "isotope": "17O", "quadrupole_coupling_size_MHz": 0.772, "highest_NQR_line_MHz": 0.22}, "O2": {"Vzz_1e21_V_per_m2": 0.83, "asymmetry": 0.97, "isotope": "17O", "quadrupole_coupling_size_MHz": 0.513, "highest_NQR_line_MHz": 0.136}, "O3": {"Vzz_1e21_V_per_m2": -3.77, "asymmetry": 0.88, "isotope": "17O", "quadrupole_coupling_size_MHz": 2.34, "highest_NQR_line_MHz": 0.63}, "F": {"Vzz_1e21_V_per_m2": 5.83, "asymmetry": 0.91}}}, "structure": {"cell": {"a": 7.305, "b": 7.511, "c": 10.423}, "sites": [["Bi", "4a", 0, 0, 0], ["Ta", "4b", 0, 0, 0.5], ["Ta", "4c", 0.25, 0.25, 0.25], ["O", "4e", 0, 0.25, 0.1774], ["O", "4e", 0, 0.25, 0.5526], ["O", "16j", 0.2025, 0.0641, 0.3793], ["F", "4e", 0, 0.25, 0.8848]], "relaxed_in": "r²SCAN", "starting_structure": "a calculated one from the Materials Project"}, "ground_state": {"method": "r²SCAN", "program": "dft", "energy_above_hull_meV_per_atom": 75, "magnetic_order": "none"}, "notes_on_the_results": {"notes": ["By Löwdin's projections, Bi's p orbital along the axis of Vzz holds 0.43 electrons, and the two across it 0.44 each on average. These counts move charge from anions to cations, so they compare only between sites with like neighbours, and to about 0.03 electron. In our tests an imbalance of under 0.2 electron followed the gradient poorly.", "Where the asymmetry is near 1, Vzz's sign and axis say little.", "The remaining notes are on the crystal's structure and ground state.", "Without spin–orbit coupling, a wide gap in r²SCAN of an oxide of Bi is typically within about 10% of the measured edge of absorption."]}, "run_times": {"this_property": ["r²SCAN single point with electric field gradients (20 atoms, 5×5×5 k-mesh, 800 eV cutoff): 74 s on 4 vCPUs (AMD EPYC).", "r²SCAN single point (20 atoms, 5×5×5 k-mesh): 25 s on 4 vCPUs (AMD EPYC).", "Together these used 6.6 vCPU-minutes."]}}